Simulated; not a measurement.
{"formula": "HfNbAu", "space_group": "P4/nmm", "property": "relaxed structure and formation energy", "method": {"name": "r²SCAN", "program": "our DFT code", "known_error": "On alloys and other crystals with few anions or none in our tests, it missed measured formation enthalpies by 0.05 eV per atom and volumes by 1.5% on average. Its competing phases and elements may have used any of our builds. Put on one zero, their energies agreed within 0.13 meV per atom in nine of ten, but about one magnetic run in fifty ended in another state."}, "notes": ["A learned potential took the relaxation's first steps, and DFT finished it. No distortion of lower symmetry was looked for, except any that an order of spins or orbitals brings, so the crystal may be unstable against one.", "The values with spin–orbit coupling rest on a further run, with no atom moved. All the others leave it out. In our tests on six compounds, our DFT code and VASP differed by 0.01 eV per atom on average in the coupling's effect on the formation energy.", "The hull is built from a list of measured and predicted phases of these elements, in the same method. Most of those were relaxed by a learned potential and then loosely by DFT, which in a few left the potential's cell as it was.", "In our tests the cohesive energies of 22 transition metals missed by 0.4 eV per atom on average, and a compound carries its elements' errors in proportion.", "The states at the Fermi level are averaged over about 0.1 eV.", "The formation energy is relative to hcp Hf, bcc Nb and fcc Au.", "Our list of phases has no other structure of this formula, so none was compared."], "structure": {"origin_choice": 2, "cell": {"a": 3.452, "c": 9.5}, "sites": [["Hf", "2c", 0.25, 0.25, 0.2389], ["Nb", "2c", 0.25, 0.25, 0.5757], ["Au", "2c", 0.25, 0.25, 0.9148]], "relaxed_in": "r²SCAN", "before_relaxation": {"source": "a calculated one from the Alexandria database", "space_group": "P4/nmm", "origin_choice": 2, "cell": {"a": 3.467, "c": 9.544}, "sites": [["Hf", "2c", 0.25, 0.25, 0.2407], ["Nb", "2c", 0.25, 0.25, 0.5761], ["Au", "2c", 0.25, 0.25, 0.9141]]}}, "values": {"formation_energy_eV_per_atom": -0.38, "energy_above_hull_meV_per_atom": 9, "cohesive_energy_eV_per_atom": 5.79, "band_gap_eV": 0.0, "states_at_fermi_level_per_eV_per_atom": 0.76, "unenhanced_sommerfeld_coefficient_mJ_per_K2_per_mol_of_atoms": 1.8, "density_g_per_cm3": 13.74, "volume_Å3_per_atom": 18.87, "magnetic_order": "none", "formation_energy_with_spin_orbit_eV_per_atom": -0.397, "band_gap_with_spin_orbit_eV": 0.0, "states_at_fermi_level_with_spin_orbit_per_eV_per_atom": 0.78, "dimensions_of_bonding": 3, "is_polar": false, "nearest_neighbours_Å": {"Nb–Nb": 2.83, "Hf–Au": 2.84}, "neighbours": {"Hf": "5 Au (4 at 2.84 and 1 at 3.08 Å), 5 Nb (4 at 3.01 and 1 at 3.20 Å) and 4 Hf at 3.45 Å", "Nb": "8 Nb (4 at 2.83 and 4 at 3.45 Å), 5 Hf (4 at 3.01 and 1 at 3.20 Å) and 1 Au at 3.22 Å", "Au": "5 Hf (4 at 2.84 and 1 at 3.08 Å), 4 Au at 2.93 Å and 1 Nb at 3.22 Å"}, "lowest_mixture_of_other_formulas": [{"formula": "HfAu", "space_group": "P4/nmm", "share_of_atoms": 0.667, "formation_energy_eV_per_atom": -0.584, "structure_is_from": "the Materials Project"}, {"formula": "Nb", "share_of_atoms": 0.333}], "energy_above_that_mixture_meV_per_atom": 9}, "notes_on_the_results": {"notes": ["The relaxed crystal is itself among the listed phases, one from Alexandria.", "No lower state came from starting with parallel or opposed spins."]}, "run_times": {"relaxation_and_ground_state": ["The learned potential PET-MAD, first guess at the structure, which DFT may not use (6 atoms): 11 s on 4 vCPUs (Intel Xeon).", "Our DFT code, r²SCAN single point, 12 runs: from 8 s (6 atoms, 294 k-points, light settings) to 38 s (12 atoms, 144 k-points, spin-polarised, light settings) on 4 vCPUs (AMD EPYC), summing to 3.6 min.", "Our DFT code, r²SCAN single point (12 atoms, 144 k-points, spin-polarised, light settings): 16 s on 16 vCPUs (AMD EPYC).", "Our DFT code, r²SCAN relaxation (6 atoms, 324 k-points, 5 steps): 16 s on 4 vCPUs (AMD EPYC).", "Our DFT code, r²SCAN relaxation (6 atoms, 768 k-points, 5 steps): 11 s on 16 vCPUs (AMD EPYC).", "Our DFT code, r²SCAN single point with band energies (6 atoms, 384 k-points, bands at 196 k-points): 19 s on 4 vCPUs (AMD EPYC).", "Our DFT code, r²SCAN single point with density of states (6 atoms, 144 k-points, 1,152-point k-mesh for the density of states): 15 s on 4 vCPUs (AMD EPYC).", "Our DFT code, r²SCAN+SOC single point with density of states (6 atoms, 144 k-points, 1,152-point k-mesh for the density of states): 15 s on 16 vCPUs (AMD EPYC).", "Together these used 30 vCPU-minutes."]}}